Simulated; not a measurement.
{"what": "Modifying a surface, as before an etch: added F, on Mo(110), with half a layer of O in threefold hollows (2×1)", "coverage": "24 F atoms in the cell, which is 21.5 per nm², or 3/2 for each (1×1) cell of the unreconstructed face", "series": "The coverage changes, through 4, 8, 12, 16 and 24 in the cell.", "method": "Plane-wave PAW DFT in our DFT code, with a smooth cutoff centred on 570 eV, a Γ-centred 3×3 mesh, a dipole correction, and Gaussian smearing of 0.2 eV, extrapolated to zero. Slabs and gases were relaxed in r²SCAN+rVV10. RPBE and rev-vdW-DF2 are single points on the r²SCAN+rVV10 structures and lattice, and of those only rev-vdW-DF2 has dispersion. The cell keeps the untreated lattice, so a modified layer can be strained. Energies have no zero-point, thermal or spin–orbit terms, and none is a barrier. Each slab's energy had a search for lower electronic states, spin-polarised ones included. Each gas is the lowest of a few shapes, in each functional's own lowest spin, which needn't be the measured ground state.", "starting_surface": "Mo₆₄O₈, over 111.8 Å². The slab was cut from the bulk crystal, with 4 atomic layers. The lowest 2 are held at the bulk's places. The pattern of O is borrowed from W(110).", "search": "Basin hopping with short anneals, on the learned potentials PET-MAD-XS and PET-MAD-S (1.6), which have no spin, tried 19,250 structures, with the added atoms on the surface, in its bonds and beneath it. From the lowest, 200 more were tried on another learned potential. The lowest structures on like materials were also tried here, first on a learned potential. The surface's own atoms could move, but none was added or lost. A structure didn't count if a molecule had come off, if two like added atoms had bonded, if one lay among the held atoms, or if it stood over 6 Å above the starting top. DFT calculated 20 of them and relaxed 9, with PET-MAD-S choosing the optimiser's steps. DFT ranked them without spin, apart from the few that had a search for lower states, and then tried 19 of the others again with spin. The lowest in this cell needn't be the real surface's form, nor one that it can reach.", "known_errors": "This kind's check against measurements passed for structures, and missed for energies and levels. In r²SCAN+rVV10, 25 bond lengths of adatoms on metals, Si and Ge were off by a mean 1.3% (0.03 Å), and the commonest site was right in all 30 layers, though for I on Ni(100) the lowest structure was a rebuilt one, and not the measured overlayer. It overbound H, O, Cl and I on metals by a mean 12% of the bond to the free atom (0.41 eV in 14 cases, against a mark of 8%), and by 28% in the four with a halogen. On those 14, rev-vdW-DF2 erred by 12% and RPBE by 5%. They take the lowest calculated coverage, which can be below the measured one. In r²SCAN+rVV10, eight changes of a work function, ionisation energy or electron affinity were off by a mean 38% (0.51 eV, against a mark of 25%), and 11 of 12 measured signs were right. The largest error was 87% (2.6 eV), for O on diamond, where the search found a rebuilt layer that the real surface needn't have. Against nine measured enthalpies of reactions among main-group gases, the bare electronic energies were off by a mean 2% (0.16 eV) in r²SCAN+rVV10, 8% in RPBE, 5% in rev-vdW-DF2 and 2% in HSE06. Against four of tungsten's fluorides, which also lack spin–orbit coupling, r²SCAN+rVV10 overbound by a mean 7% (0.9 eV). Removal energies haven't been checked against measurements, and aren't etch rates. They can jump by several eV between coverages, with how well the hole heals. Of about 1,600 whose remaining atoms another calculation also reached, a fifth were over 10% lower with the rest in its lowest known form. RPBE's removal energies can be far below the others'. In one test each on Si, TiN and HfO₂, relaxing the slabs in RPBE at its own volume raised them by 1, 5 and 19% (up to 0.65 eV), which closed under a fifth of that difference. A second search, twice as hard and from another seed, ended over 0.05 eV a cell above or below the first in 3 of 78 plain overlayers, and in 33 of 76 rebuilt layers. Those 33 differed by a median 3% of the mean reaction energy (0.04 eV), and four by over 10%. On the same structures and one k-point, VASP differed from our DFT code by a mean 0.7% in both 173 reaction energies (0.01 eV) and 100 removal energies (0.03 eV). Lower structures can still have been missed. A rebuilt layer's shift of levels depends on the structure that its search ended in, which all the methods share. In 76 such layers a second search moved it by a mean 22% (0.24 eV) in r²SCAN+rVV10, and by up to 2 eV, with a change of sign. It moved 78 plain overlayers' shifts by a mean 4%, and seven of those by 0.05 to 0.5 eV.", "lowest_structure_in_r²SCAN+rVV10": "Back bonds broken in the cell: 28. Added atoms that lie beneath a neighbour: 4. The starting surface's adsorbed O counts among its own atoms, so an O's hop to another site also breaks back bonds. Atoms other than H, N, O, S and halogens that lie over 1.2 Å from the starting places that they best match: 4 Mo (up to 5.8 Å; 4 lifted by over 1.5 Å, and at most 3.9). New bonds among the surface's own atoms: 16 Mo–O.", "reaction_energies_eV (negative is downhill)": [{"reaction": "1/2 F₂(g) → F(surface)", "mean_from_the_starting_surface": {"r²SCAN+rVV10": -3.59, "RPBE": -3.01, "rev-vdW-DF2": -3.33}, "methods_on_its_sign": "they agree", "mean_from_16_to_24_in_the_cell": {"r²SCAN+rVV10": -3.6, "RPBE": -3.12, "rev-vdW-DF2": -3.32}}, {"reaction": "F(g) → F(surface)", "mean_from_the_starting_surface": {"r²SCAN+rVV10": -4.45, "RPBE": -3.99, "rev-vdW-DF2": -4.51}, "methods_on_its_sign": "they agree"}, {"reaction": "HF(g) → F(surface) + 1/2 H₂(g)", "mean_from_the_starting_surface": {"r²SCAN+rVV10": -0.78, "RPBE": -0.31, "rev-vdW-DF2": -0.62}, "methods_on_its_sign": "they agree"}], "taking_off_an_atom": {"about": "The energy to take one atom of the surface into the gas, alone or with ligands from within 5 Å. PET-MAD-S ranked up to 12 unlike atoms that have enough within that reach, mostly with only their own and the nearest others, and DFT relaxed what the easiest of those left behind. That had no further search, so each value is an upper bound on its reaction's energy in this cell. A lone atom was taken from a modified site. Bonds and moves are net changes, since a like atom can drop into the hole. Only these products were tried.", "from_this_surface": [{"leaves_as": "MoF(g)", "its_unpaired_electrons_in_r²SCAN+rVV10": 5, "energy_eV": {"r²SCAN+rVV10": 5.64, "RPBE": 4.21, "rev-vdW-DF2": 5.83}, "methods_on_the_sign": "they agree", "bonds_cut": {"Mo–Mo": 2, "Mo–F": 5}, "its_ligands": "It had 1 of its 1 ligand already.", "atoms_tried": 2, "largest_move_of_the_rest_Å": 0.56}, {"leaves_as": "MoO₂F₂(g)", "its_unpaired_electrons_in_r²SCAN+rVV10": 0, "energy_eV": {"r²SCAN+rVV10": 5.53, "RPBE": 2.25, "rev-vdW-DF2": 4.7}, "methods_on_the_sign": "they agree", "bonds_cut": {"Mo–O": 6, "Mo–Mo": 2, "Mo–F": 5}, "its_ligands": "It had 2 of its 4 ligands, and took 2 from other atoms.", "atoms_tried": 2, "largest_move_of_the_rest_Å": 1.39}, {"leaves_as": "MoOF₄(g)", "its_unpaired_electrons_in_r²SCAN+rVV10": 0, "energy_eV": {"r²SCAN+rVV10": 2.83, "RPBE": 0.59, "rev-vdW-DF2": 2.22}, "methods_on_the_sign": "they agree", "bonds_cut": {"Mo–O": 3, "Mo–Mo": 2, "Mo–F": 10}, "net_bonds_gained_by_the_rest": {"Mo–F": 2, "Mo–O": 2}, "its_ligands": "It had 4 of its 5 ligands, but by the net change it left 2 of those behind, and took 3 from other atoms.", "atoms_tried": 3, "largest_move_of_the_rest_Å": 4.4}], "from_the_starting_surface": [{"leaves_as": "Mo(g)", "its_unpaired_electrons_in_r²SCAN+rVV10": 6, "energy_eV": {"r²SCAN+rVV10": 7.58, "RPBE": 6.87, "rev-vdW-DF2": 8.26}, "methods_on_the_sign": "they agree", "bonds_cut": {"Mo–Mo": 6, "Mo–O": 1}, "atoms_tried": 2, "largest_move_of_the_rest_Å": 0.36}]}, "the_modified_layer": {"about": "All in r²SCAN+rVV10, as means over each group. For the surface's own atoms, two numbers are the values before and after the modification. Bonds are judged by distance. A back bond joins two of the starting surface's atoms, other than H and terminal groups, and counts as broken once it's 25% longer or another atom has gone into it. ICOHP (more negative for a stronger covalent bond, and not a bond energy) and the bond order ICOBI come from our DFT code's own, still provisional projection, and compare only between bonds of the same elements. Bader's charges are left out where their basins are in doubt. Löwdin's depend on the projection, and show only trends.", "added_atoms": [{"atoms": "16 F, bonded to 2 Mo", "height_over_those_Å": 0.58, "Bader_charge_e": -0.64, "Löwdin_charge_e": -0.43, "F–Mo": {"length_Å": 2.038, "range_Å": [2.0, 2.08], "ICOHP_eV": -3.24, "ICOBI": 0.37}}, {"atoms": "4 F, bonded to 1 Mo", "height_over_those_Å": 1.84, "Bader_charge_e": -0.56, "Löwdin_charge_e": -0.37, "F–Mo": {"length_Å": 1.846, "ICOHP_eV": -6.12, "ICOBI": 0.81}}, {"atoms": "4 F, bonded to 3 Mo, with at least one of those over 0.6 Å above it", "height_over_those_Å": 0.56, "Bader_charge_e": -0.74, "Löwdin_charge_e": -0.53, "F–Mo": {"length_Å": 2.232, "range_Å": [2.1, 2.37], "ICOHP_eV": -1.91, "ICOBI": 0.2}}], "lowest_and_highest_added_atom_over_the_starting_top_Å": [-0.02, 4.67], "mean_distance_to_the_nearest_like_added_atom_Å": {"F": 2.67}, "the_surface's_atoms": [{"atoms": "4 Mo, bonded to 1 F of the added atoms", "rise_Å": 0.0, "Bader_charge_e": [0.62, 0.85], "change_of_Löwdin_charge_e": 0.14, "back_bonds_an_atom": {"before": 8.0, "kept": 8.0}, "kept_back_bonds": {"to": "Mo, O", "length_Å": [2.557, 2.577], "ICOHP_eV": [-2.37, -2.29], "ICOBI": [0.503, 0.485]}}, {"atoms": "4 Mo, bonded to 2 F of the added atoms", "rise_Å": 0.01, "Bader_charge_e": [0.37, 1.3], "change_of_Löwdin_charge_e": 0.61, "back_bonds_an_atom": {"before": 7.0, "kept": 6.0, "broken": 1.0, "new": {"Mo": 1.0, "O": 1.0}}, "kept_back_bonds": {"to": "Mo, O", "length_Å": [2.615, 2.634], "ICOHP_eV": [-2.26, -2.21], "ICOBI": [0.504, 0.481]}}, {"atoms": "4 Mo, bonded to 3 F of the added atoms", "rise_Å": 0.01, "Bader_charge_e": [0.37, 0.73], "change_of_Löwdin_charge_e": 0.32, "back_bonds_an_atom": {"before": 7.0, "kept": 5.0, "broken": 2.0}, "kept_back_bonds": {"to": "Mo", "length_Å": [2.683, 2.686], "ICOHP_eV": [-2.32, -2.17], "ICOBI": [0.625, 0.622]}}, {"atoms": "4 lifted Mo, bonded to 6 F of the added atoms", "rise_Å": 3.94, "Bader_charge_e": [0.62, 2.2], "change_of_Löwdin_charge_e": 1.07, "size_of_the_Hirshfeld_moment_μB": [0, 0.95], "back_bonds_an_atom": {"before": 8.0, "kept": 2.0, "broken": 6.0}, "kept_back_bonds": {"to": "Mo", "length_Å": [2.723, 2.723], "ICOHP_eV": [-1.73, -1.85], "ICOBI": [0.457, 0.706]}}], "broken_back_bonds_in_the_cell": 28, "the_cell's_net_and_summed_absolute_moments_μB": {"after": [-0.0, 4.5]}}, "levels_eV": {"work_function_before_and_after": {"r²SCAN+rVV10": [5.17, 6.92], "RPBE": [4.89, 6.36], "rev-vdW-DF2": [5.33, 6.63]}, "its_change": {"r²SCAN+rVV10": 1.74, "RPBE": 1.46, "rev-vdW-DF2": 1.3}}, "other_structures": {"others_that_r²SCAN+rVV10_relaxed_to_within_0.01_to_0.2_eV_a_cell": 1, "some_with_other_sites_or_bonds (which needn't be the next lowest)": [{"r²SCAN+rVV10_energy_above_this_one_eV_a_cell": 0.29, "added_atoms": "12 F bonded to 2 Mo; 8 F bonded to 1 Mo; 4 F bonded to 3 Mo, with at least one of those over 0.6 Å above it. Broken bonds of the surface's own: 29. New ones: 16."}]}, "structure": {"about": "Relaxed in r²SCAN+rVV10, in Cartesian Å, and without its 32 deepest atoms.", "cell": [[10.891, 0.0, 0.0], [-3.63, 10.268, 0.0], [0.0, 0.0, 27.0]], "added": ["F 6.98 7.64 14.48", "F 8.80 2.50 14.48", "F 7.87 5.12 14.48", "F 6.05 10.26 14.48", "F -1.92 6.93 12.66", "F -0.10 1.80 12.66", "F 7.74 0.72 12.60", "F 5.93 5.85 12.60", "F -3.08 9.41 12.56", "F -1.27 4.27 12.56", "F 7.09 3.37 12.52", "F 5.28 8.51 12.52", "F 7.00 7.66 10.55", "F 8.81 2.53 10.55", "F 7.88 5.12 10.55", "F 6.06 10.25 10.55", "F 1.49 6.50 9.92", "F 3.31 1.37 9.92", "F 2.40 3.94 9.92", "F 0.58 9.07 9.92", "F 6.92 0.93 9.80", "F 5.10 6.06 9.80", "F 4.19 8.62 9.79", "F 6.00 3.49 9.79"], "others": ["Mo 7.05 7.51 12.64", "Mo 8.87 2.38 12.64", "Mo 7.85 5.27 12.64", "Mo 9.66 0.14 12.64", "O -1.20 6.88 9.79", "O 0.62 1.75 9.79", "O -0.29 4.32 9.79", "O -2.10 9.45 9.79", "Mo -1.74 5.22 8.70", "Mo 0.08 0.09 8.70", "Mo -2.65 7.79 8.70", "Mo -0.83 2.66 8.70", "Mo 0.26 7.49 8.64", "Mo 2.08 2.36 8.64", "Mo 1.17 4.92 8.64", "Mo -0.65 10.06 8.64", "Mo 5.61 7.72 8.64", "Mo 7.42 2.58 8.64", "Mo 6.51 5.15 8.64", "Mo 8.33 0.02 8.64", "O 2.11 8.07 7.76", "O 4.83 0.37 7.76", "O 3.92 2.94 7.76", "O 3.01 5.50 7.76", "Mo 4.62 6.33 6.56", "Mo 6.44 1.19 6.56", "Mo 5.53 3.76 6.55", "Mo 3.71 8.89 6.55", "Mo -0.90 6.42 6.45", "Mo 0.92 1.29 6.45", "Mo 0.01 3.85 6.45", "Mo -1.81 8.99 6.45", "Mo 8.19 3.83 6.43", "Mo 6.38 8.96 6.43", "Mo 7.29 6.39 6.43", "Mo 9.10 1.26 6.43", "Mo 2.72 3.90 6.43", "Mo 0.91 9.03 6.43", "Mo 1.81 6.47 6.43", "Mo 3.63 1.33 6.43"]}, "run_times": ["r²SCAN+rVV10 relaxation of the starting surface in our DFT code, with other functionals' single points (72 atoms): 2,544 s on 16 vCPUs (Intel Xeon).", "r²SCAN+rVV10 relaxations of a gas in our DFT code, with other functionals' single points, 8 runs (1 to 6 atoms): 29 to 3,183 s each on 8 vCPUs (AMD EPYC, Intel Xeon).", "relaxations with the treatment undone, on the learned potential PET-MAD-S (1.6): 20 s on 32 vCPUs (AMD EPYC 9755).", "r²SCAN+rVV10 relaxations of the surfaces that products leave behind, in our DFT code, with other functionals' single points, 2 runs (71 to 90 atoms): 2,763 to 28,233 s each on 32 vCPUs (Intel Xeon).", "basin hopping on the learned potentials PET-MAD-XS and PET-MAD-S (1.6), 2 runs (96 atoms): 1,348 to 2,379 s each on 16 vCPUs (AMD EPYC).", "random changes to structures, with no calculation: 7 s on 4 vCPUs (Intel Xeon).", "relaxations with a learned potential, and not DFT, 2 runs (96 atoms): 1 to 31 s each on one shared H100.", "r²SCAN+rVV10 relaxations of a coverage's candidates in our DFT code, with other functionals' single points, 2 runs (96 atoms): 8,103 to 16,972 s each on 32 vCPUs (Intel Xeon).", "a look for atoms to remove, on the learned potential PET-MAD-S (1.6): 36 s on 32 vCPUs (AMD EPYC 9755)."]}